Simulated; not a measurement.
{"formula": "SrLaMgTaO6", "space_group": "Pc", "property": "point defect", "of": {"defect": "La vacancy"}, "method": {"name": "r²SCAN supercell at one k-point, searched from several starting structures in PBEsol, corrected for its size, and set against HSE06's band edges", "program": "VASP 6.6.1, with our DFT code for the band edges and the permittivity, and pydefect 0.10.1 for the correction", "known_error": "This sort of defect wasn't checked systematically, but donors' levels deeper than 0.1 eV were 0.4 eV from measured ones on average, and anion vacancies' 0.6 eV, and localised holes were up to 0.8 eV too deep; formation energies were 0.5 eV off for Schottky and Frenkel pairs, nearly all in halides, and a like calculation of neutral oxygen vacancies was 0.8 eV off."}, "notes": ["Charges from +3 to −3 were calculated, in a supercell of 80 atoms whose images lie 11.3 Å apart. There, at one mean-value k-point, away from Γ, VASP relaxed 61 defect structures with PBEsol, and then, with r²SCAN, the best at each charge that the defect held. A relaxation stops, often at its first step in the second functional, once it is predicted to gain under 4 meV more in the first or 8 meV in the second, and that gain is counted. One that runs out of steps may have up to 50 meV left. The size correction (after Kumagai and Oba) uses a static permittivity of 23 to 25 by axis.", "The remaining notes are on the crystal's structure and ground state.", "In a wide-gap oxide of Ti, V, Nb, Ta, Mo or W, the gap in r²SCAN is typically 0 to 15% below the measured edge of absorption, by our tests."], "caution": "Some of these results are doubtful; see the notes after them.", "values": {"host_band_gap_eV": 5.8, "stable_charges": [3, 2, 1, -2, -3], "transition_levels": [{"charges": "+3/+2", "above_valence_band_eV": 0.25, "below_conduction_band_eV": 5.55}, {"charges": "+2/+1", "above_valence_band_eV": 0.91, "below_conduction_band_eV": 4.89}, {"charges": "+1/-2", "above_valence_band_eV": null, "below_conduction_band_eV": null}, {"charges": "-2/-3", "above_valence_band_eV": 1.55, "below_conduction_band_eV": 4.25, "kind": "hole localised at the defect"}], "formation_energy_with_fermi_level_at_valence_band_top_eV": {"+3": 2.78, "+2": 3.03, "+1": 3.93, "0": 5.51, "-1": 6.53, "-2": 7.33, "-3": 8.88}, "formation_energy_with_fermi_level_in_mid_gap_eV": 0.18, "growth_for_these_energies": {"favours_the_defect": "most", "chemical_potentials_from_elements_at_0_K_eV": {"La": -8.0}, "in_equilibrium_with": ["O₂ gas at 1000 K and 1 bar", "solid Sr₃MgTa₂O₉ from our own calculations", "solid MgO from the Materials Project", "solid LaTaO₄ from the Materials Project"]}, "opposite_growth": {"chemical_potentials_from_elements_at_0_K_eV": {"La": -1.52}, "in_equilibrium_with": ["elemental Ta", "solid Sr₃MgTa₂O₉ from our own calculations", "solid MgO from the Materials Project", "solid La₂O₃ from the Materials Project"], "adds_to_formation_energy_eV": 6.48}, "unpaired_electrons": {"+3": 0, "+2": 1, "+1": 0, "-2": 1, "-3": 0}, "capture_of_a_carrier": {"charge_before": 1, "captures": "electron", "zero_phonon_line_eV": 4.22, "relaxation_energy_eV": 3.6, "mean_phonon_energy_meV": 29, "huang_rhys_factor": 126.1, "classical_barrier_to_nonradiative_capture_eV": 0.03, "emission_peak_if_radiative_eV": null, "emission_width_at_300_K_eV": null}}, "structure": {"cell": {"a": 5.629, "b": 5.666, "c": 9.751, "beta": 125.24}, "sites": [["Sr", "2a", 0, 0.2248, 0], ["La", "2a", 0.4856, 0.2854, 0.4982], ["Mg", "2a", 0.2448, 0.248, 0.7501], ["Ta", "2a", 0.7448, 0.247, 0.2497], ["O", "2a", 0.0004, 0.4804, 0.7882], ["O", "2a", 0.068, 0.0427, 0.2914], ["O", "2a", 0.4407, 0.4652, 0.2169], ["O", "2a", 0.5013, 0.0345, 0.7092], ["O", "2a", 0.5651, 0.2691, 0.0067], ["O", "2a", 0.9074, 0.2355, 0.4943]], "relaxed_in": "r²SCAN", "starting_structure": "a calculated one from the Materials Project"}, "ground_state": {"method": "r²SCAN", "program": "our DFT code", "energy_above_hull_meV_per_atom": 0, "magnetic_order": "none"}, "notes_on_the_results": {"notes": ["Aligned by the mean electrostatic potential, HSE06's valence-band top lies 0.75 eV below r²SCAN's, and its conduction-band bottom 0.41 eV above r²SCAN's, whose gap is 4.65 eV with the supercell's settings. These values leave out spin–orbit coupling, which narrows the ground state's gap by 0.04 eV. Unless it is said below, a deep level stays put while those edges move, so its depth changes by that edge's shift.", "The level (+1/−2) isn't settled, since if the localised hole comes out too deep, it comes out too near the valence band. The crossing (+1/−3) doesn't depend on that, and lies 1.24 eV above the valence-band top. At the level (−2/−3) the hole is localised on a single O (one with 1 La, 1 Mg, 2 Sr and 1 Ta neighbours). Its energy is taken from the orbital that it empties, in the distorted cell with that orbital filled, since r²SCAN would spread it out, and moves with the valence-band top from r²SCAN to HSE06.", "At a charge of −3, its 8 nearest O (at first 2.41 to 2.86 Å away) move about 0.2 Å outwards. At a charge of +1, one O atom nearby moves 3.0 Å, into the empty site, and then has 2 O at 1.47 Å. At a charge of +2, with one unpaired electron and 83% of the atoms' spin on three O, one O atom nearby moves 3.0 Å, into the empty site, and then has 2 O at 1.37 Å. At a charge of +3, one O atom nearby moves 3.0 Å, into the empty site, and then has 2 O at 1.47 Å, while one other O atom moves 1.6 Å, and 5 atoms have between them formed 3 O–O bonds of 1.47 to 1.50 Å. At a charge of −2 the defect has the localised hole. 76% of its orbital is on one O, with 10% on another O nearby. The first O's bond to Ta, of 1.91 Å, lengthens by 0.22 Å, its bond to Mg, of 2.03 Å, lengthens by 0.04 Å, its 2 bonds to Sr, of 2.66 to 2.76 Å, change by between −0.03 and +0.09 Å, and its bond to La, of 3.08 Å, lengthens by 0.24 Å.", "At a charge of −1 it or the atoms near it can rearrange, but the best such structure that was found misses being stable by 0.34 eV where it comes nearest: one O atom nearby moves 1.3 Å, and then has 1 O at 1.52 Å.", "At a charge of +1 the defect can capture an electron from the conduction-band bottom, which frees 4.22 eV. The atoms then move, by 6.3 amu^½ Å in mass-weighted distance, and give 3.60 eV to phonons, so the emission peaks at 0.62 eV. Of that relaxation, 0.37 eV is the correction for the cell's size, mostly for the ions' polarisation beyond it. The motion and its forces are only those within the cell. By the forces that set off that motion, the phonons' mean energy is 29 meV, and so the Huang–Rhys factor is 126. That makes the band 0.75 eV wide at half its height in the cold, and 1.07 eV at 300 K. The two states' parabolas cross 0.03 eV up, which is the classical barrier to capture without light. Any error in HSE06's gap passes into these energies. This capture is at the level (+1/0), 1.58 eV above the valence-band top and 4.22 eV below the conduction-band bottom. That isn't among the levels above, since the state at a charge of 0 misses being stable by 0.45 eV where it comes nearest. In that state, with one unpaired electron and 70% of the atoms' spin on one O, one O atom nearby moves 2.8 Å, into the empty site, and then has 1 O at 1.36 Å. Stiff modes rule the phonons' mean energy, so the Huang–Rhys factor is a lower bound. By these energies so much of what the capture frees goes to phonons that it would hardly give light, so its peak and width are only for information. The electron is taken from its band's edge, though by this method it first traps itself in this crystal, by 0.68 eV, which would lower the zero-phonon line by as much. In our tests in GaN, this method's emission peaks were 0.15 to 0.9 eV too low.", "At a charge of −1 or above, the vacancy's holes can bond the anions around it in many ways. So further starting structures brought those anions together, or moved one towards the empty site. The most promising new structures, if any, were also relaxed in r²SCAN, and count where it finds them clearly lower. A still lower one isn't ruled out. Much of the conduction-band bottom lies on La, whose 4f levels r²SCAN misplaces, so the defect's levels are less sure than usual. That near the valence-band top, and at so high a charge, (+3/+2) may not lie in the gap at all, given the error of the correction for the cell's size.", "By this method a hole also traps itself in the perfect crystal, by 0.72 eV, so no more than the rest of its depth binds it to the defect.", "These numbers aren't settled, and are only for information. Counted from the valence-band top, the runs put the level (+1/−2) at 1.13 eV.", "O₂ is taken as no richer than at 1000 K and 1 bar, and all else is at 0 K. With the Fermi level less than 2.84 eV below the conduction-band bottom its energy is below zero, so it would form until it had pushed the Fermi level back.", "The size correction reaches 1.9 eV, so the energy at a charge of −3 is less sure. The level (+3/+2) lies inside r²SCAN's own valence band, and would leave the gap if it moved with that edge to HSE06's. By this method, the last hole at a charge of +3 is bound hardly more deeply, if at all, than one that traps itself in the perfect crystal, which gains 0.72 eV with its self-interaction avoided. So it may belong or pass to the host, and that charge may not be stable. Only the nearest neighbours are listed, so longer bonds may be left out. In such a compound of Ta, HSE06's gap may be too wide as well as too narrow, and the levels' depths err with it. The edges' error also passes into the formation energies of charged states, and of those with a shallow or localised carrier."]}, "run_times": {"this_property": ["Our DFT code, r²SCAN single point (20 atoms, 36 k-points): 13 s on 4 vCPUs (Intel Xeon).", "Our DFT code, HSE06 single point with band energies (20 atoms, 24 k-points, bands at 2 k-points): 91 s on 16 vCPUs (AMD EPYC).", "Our DFT code, r²SCAN single point with band energies (20 atoms, 80 k-points, bands at 4 k-points): 25 s on 4 vCPUs (Intel Xeon).", "Our DFT code, r²SCAN DFPT Γ-point phonons, permittivity and Born charges with their ground state (20 atoms, 36 k-points, further k-points of its own for the field's response): 65 s on 16 vCPUs (AMD EPYC).", "pydefect, finite-size charge corrections, 74 runs: 2 to 6 s each on 4 vCPUs, summing to 2.9 min.", "Its runs, timed or not, include those on the perfect crystal, and any on an element, but not those behind its hull of competing phases."]}}